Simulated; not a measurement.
{"film": "amorphous In–Ga–Zn oxide (In:Ga:Zn = 2:1:1)", "defect": "one added H", "method": "Plane-wave PAW DFT in VASP 6.6.1, with the potentials In_d, Ga_d_GW, Zn, O and H, at 450 eV, in a periodic amorphous cell of about 72 metal atoms, made self-consistent at the one k-point (¼, ¼, ¼). Each run begins with a rough one in PBEsol, which in a charged cell gives a BRMIX warning, as it starts from neutral atoms. Every run is a single point at a structure that r²SCAN relaxed in our DFT code, in a cell that a learned potential had quenched. A defect's structure is a minimum from a search about one site. It needn't be the lowest there, nor its charge the stable one. The cell has one defect for about 100 O, and a uniform background cancels any charge. Its O are matched to the perfect film's by the least movement, which also names any vacant site, and a distance from the defect is from the nearest of that site and its H. r²SCAN and LAK are meta-GGAs, and HSE06 is a screened hybrid. A quadrupole coupling, as NMR sees it, is C_Q = eQV_zz/h, where V_zz is the largest principal value in size of the electric field gradient at the nucleus, with the atoms at rest and no spin. η is that tensor's asymmetry, from 0 to 1, and near 1 the sign of C_Q means little. Q is 2.85783 for ²H, −25.58 for ¹⁷O, 772 for ¹¹⁵In, 107 for ⁷¹Ga and 122 for ⁶⁷Zn, in mb (Pyykkö, Mol. Phys. 116, 1328, 2018), the last good to 8%. The cores are frozen, so their polarisation is left out. The atoms described are any H, any hydroxyl's O, the nearest metal to any H on metal and, where electrons are trapped, the nearby metal or pair of metals whose spheres gain most s electrons in r²SCAN. Beside an H, those must also match the metals that hold the electrons in our DFT code. If that leaves no O or no metal, the most changed one is added, which is that within 4 Å whose 1s level the defect moves most, up or down. In, Ga and Zn count as bonded to O within 2.65, 2.35 and 2.5 Å, and to H within 2.45, 2.2 and 2.25, and H to O within 1.3.", "film's_making": "The film is modelled by 8 cubic, periodic and stoichiometric cells of 171 atoms, with no surface and no hydrogen of their own. A learned potential cooled each from a melt, at 10 K/ps from 1,900 to 700 K, at no pressure. r²SCAN relaxed the cells to zero pressure, though a cube keeps a shear stress of about 1 GPa, and aged them: it put a vacancy (neutral, and +2) or a proton at each O, or a hydride beside each metal atom, relaxed, undid that and relaxed again, and kept any form that was over 0.04 eV lower with no O–O or metal–metal bond. A wider search can still find lower ones. A sputtered or ALD film isn't made so, and its structure may differ.", "known_errors": "Against PySCF's r²SCAN with all electrons in 11 small molecules, the gradients at In, Ga and Zn were on average 10 to 12% too small with the usual potentials, and 2 to 4% with semicore ones, which free the next s and p shells. With either they were about 4% too small at O, and 3% too large at H. In four cells of amorphous InGaZnO₄, semicore potentials raised In's by 10%, Ga's by 9% and Zn's by 4%. No value here is corrected for that. In five defects' cells with the usual potentials, a cutoff of 600 eV or four k-points moved an element's in r²SCAN by under 1% on average. No larger cell was tried, and no second code has repeated a film.", "lab_check": "Against seven measured couplings of Zn, Ga and O in crystalline oxides and hydroxides, r²SCAN's median miss was 20%, which misses our bar of 15%, LAK's 20% and HSE06's 18%. r²SCAN's were 20 to 26% too small at three Ga, 43% at the one Zn, and up to 17% too large at three O. With semicore potentials, which we tried afterwards, its median miss was 18%. We found none at In or H, or in a film.", "series": "Quadrupole couplings: added H atoms in amorphous In–Ga–Zn oxide (In:Ga:Zn = 2:1:1)", "cell": {"name": "cell 6, site 99", "atoms_with_no_defect": "In36 Ga18 Zn18 O99", "side_Å": 13.0, "film's_density_g/cm³": 6.1}, "charge": "−1", "hydrogen_is": "a hydroxyl", "atoms_within_4_Å_of_the_defect_or_described_below,_by_their_numbers_in_this_cell,_xyz_in_Å": "H 171: 0.00 0.00 0.00; O 83: 0.78 0.58 -0.01; O 99: -0.16 -0.90 -1.82; O 145: -2.17 0.56 -0.13; Ga 36: -1.56 0.35 -1.83; O 84: -0.38 -0.31 2.42; In 33: 1.86 -0.40 -1.68; In 22: 0.75 1.47 2.06; Zn 58: 0.61 2.38 -1.09; O 156: -1.33 -2.32 1.22; In 30: -2.50 -0.61 1.62; Ga 39: 0.26 -2.10 2.25; O 161: 1.85 -2.19 1.29; O 123: -0.88 1.97 -2.36; O 114: 0.52 3.12 0.66; O 152: 2.83 1.08 1.60; O 138: -1.18 2.39 2.67; O 94: 2.14 2.21 -2.22; In 8: -1.14 -2.28 -2.98; In 34: 3.50 -0.91 1.59; O 154: -2.56 -0.64 -3.00; In 17: 4.11 1.15 -0.90", "about_this_form": ["In r²SCAN this form's highest filled level lies over the conduction edge or within 0.3 eV of it, so in a larger cell the band may take its electrons.", "Its H is bonded as at charge +1, and metals nearby trap the two further electrons. Except in Ga-rich films with no In, such forms nearly always lie over their site's form at +1 in HSE06, even with the Fermi level at the conduction edge."], "nuclei": [{"nucleus": "²H of atom 171", "is": "a hydroxyl's H", "neighbours_(and_how_many_O_each_metal_has)": "nearest O at 0.967 and 2.04 Å; its O has Zn at 2.11 Å (4 O), In at 2.22 Å (4 O), In at 2.26 Å (7 O)", "C_Q_MHz": {"r²SCAN": 0.288, "LAK": 0.288, "HSE06": 0.291}, "η": {"r²SCAN": 0.04, "LAK": 0.04, "HSE06": 0.04}}, {"nucleus": "¹⁷O of atom 83", "is": "a hydroxyl's O", "neighbours_(and_how_many_O_each_metal_has)": "Zn at 2.11 Å (4 O), In at 2.22 Å (4 O), In at 2.26 Å (7 O); H at 0.967 Å", "from_the_defect_Å": 0.97, "in_the_perfect_film": "In at 2.07 Å (5 O), In at 2.10 Å (6 O), In at 2.13 Å (6 O), Ga at 2.20 Å (5 O)", "moved_from_there_Å": 2.87, "in_the_perfect_film_in_r²SCAN": {"C_Q_MHz": 3.25, "η": 0.74}, "C_Q_MHz": {"r²SCAN": -5.6, "LAK": -5.95, "HSE06": -5.6}, "η": {"r²SCAN": 0.62, "LAK": 0.52, "HSE06": 0.65}}, {"nucleus": "¹¹⁵In of atom 17", "is": "a metal with a share of the trapped electrons", "neighbours": "O at 2.14, 2.16, 2.28 and 2.60 Å; nearest metal In at 2.84 Å", "from_the_defect_Å": 4.36, "in_the_perfect_film": "O at 2.13, 2.16, 2.21, 2.25, 2.28 and 2.32 Å; nearest metal Ga at 3.21 Å", "moved_from_there_Å": 0.91, "s_electrons_gained_in_r²SCAN": 0.22, "in_the_perfect_film_in_r²SCAN": {"C_Q_MHz": 149, "η": 0.71}, "C_Q_MHz": {"r²SCAN": -361, "LAK": -375, "HSE06": -387}, "η": {"r²SCAN": 0.56, "LAK": 0.53, "HSE06": 0.54}}, {"nucleus": "¹¹⁵In of atom 33", "is": "a metal with a share of the trapped electrons", "neighbours": "O at 2.09, 2.13, 2.21 and 2.22 Å; nearest metal In at 2.84 Å", "from_the_defect_Å": 2.54, "in_the_perfect_film": "O at 2.05, 2.07, 2.14, 2.14 and 2.26 Å; nearest metal Ga at 3.17 Å", "moved_from_there_Å": 0.26, "s_electrons_gained_in_r²SCAN": 0.05, "in_the_perfect_film_in_r²SCAN": {"C_Q_MHz": -147, "η": 0.11}, "C_Q_MHz": {"r²SCAN": 207, "LAK": 212, "HSE06": 221}, "η": {"r²SCAN": 0.72, "LAK": 0.72, "HSE06": 0.69}}], "other_atoms_within_4_Å": {"columns": "the atom (and its neighbours), its distance from the defect in Å, C_Q in MHz in the perfect film in r²SCAN, the same here in r²SCAN, LAK and HSE06, and η here in r²SCAN", "rows": ["O 99 (In2Ga) 2.04 5.05 4.94 4.59 5.16 0.41", "O 145 (InGaZn) 2.25 4.01 4.46 4.12 4.67 0.80", "Ga 36 (4 O) 2.43 -12.4 13.4 13.5 13.9 0.85", "O 84 (In2GaZn) 2.47 2.60 2.06 1.96 2.17 0.78", "In 22 (7 O, was 6 O) 2.64 205 145 145 153 0.49", "Zn 58 (4 O) 2.69 -13.2 25.6 26.1 26.2 0.91", "O 156 (In2Ga) 2.94 5.37 4.81 4.38 5.11 0.11", "In 30 (6 O) 3.04 200 192 189 202 0.64", "Ga 39 (5 O, was 4 O) 3.09 21.3 17.9 18.0 18.5 0.73", "O 161 (In2Ga) 3.14 5.44 5.16 4.79 5.40 0.71", "O 123 (Ga2Zn) 3.20 4.65 4.71 4.42 4.89 0.85", "O 114 (In3Zn) 3.24 -1.85 1.96 1.93 1.93 0.83", "O 152 (In2Zn, was In3Zn) 3.43 -2.24 -3.18 -2.92 -3.35 0.66", "O 138 (In2Ga) 3.77 4.00 4.02 3.69 4.30 0.58", "O 94 (In3Zn) 3.80 2.29 -2.85 -2.76 -3.06 0.45", "In 8 (6 O) 3.92 173 -226 -223 -236 0.75", "In 34 (5 O, was 6 O) 3.95 -189 -146 -143 -155 0.23", "O 154 (InGaZn) 4.00 4.81 -4.72 -4.48 -4.83 0.95"]}, "run_times": ["r²SCAN ground state, with core levels and field gradients, in VASP, 2 runs (171 to 172 atoms): 719 to 983 s each on 16 vCPUs (AMD EPYC).", "LAK ground state, with core levels and field gradients, in VASP (172 atoms): 829 s on 16 vCPUs (AMD EPYC).", "HSE06 ground state, with core levels and field gradients, in VASP (172 atoms): 2,600 s on 16 vCPUs (AMD EPYC)."]}